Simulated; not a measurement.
{"formula": "BiIn2S4", "space_group": "P4/nnc", "property": "surface energy and band edges", "of": {"face": "(2 0 1)", "termination": "S (out of In2S4), with InS (out of In2S4) at 0.82 Å, half a plane of In2S4 at 1.68 Å, Bi at 2.16 Å, InS3 (out of In2S4) at 2.62 Å, Bi at 3.05 Å, In2S3 (out of In2S4) at 3.54 Å and Bi at 3.98 Å beneath it as cut"}, "method": {"name": "r²SCAN+rVV10 on a slab", "program": "dft"}, "notes": ["The cut isn't flat, but goes round some atoms.", "The slab is bare and stoichiometric. A learned potential (PET-OMat) chose its cut and starting positions, from which r²SCAN+rVV10 relaxed it, with its middle held.", "The values leave out spin–orbit coupling.", "The remaining notes are on the crystal's structure and ground state.", "Without spin–orbit coupling, the gap in r²SCAN+rVV10 of a compound of Pb, Bi or Po can be far wider than the real one, as it is in PbTe and Bi₂Te₃.", "With spin–orbit coupling a gap in r²SCAN+rVV10 is usually too narrow, so it needn't be nearer the real one than the gap without."], "caution": "Some of these results are doubtful; see the notes after them.", "values": {"surface_energy_J_per_m2": null, "ionisation_energy_eV": null, "electron_affinity_eV": null}, "structure": {"origin_choice": 2, "cell": {"a": 7.565, "c": 13.199}, "sites": [["Bi", "4e", 0.25, 0.25, 0.1284], ["In", "4c", 0.25, 0.75, 0.75], ["In", "4d", 0.25, 0.75, 0], ["S", "16k", 0.0797, 0.5724, 0.6256]], "relaxed_in": "r²SCAN+rVV10", "starting_structure": "a guess, made by putting other elements into another crystal's structure, and relaxing or resizing it with learned potentials", "slab": {"atoms": 84, "thickness_A": 10.9, "surface_cell": {"a": 7.57, "b": 27.46, "gamma": 90.0}}}, "ground_state": {"method": "r²SCAN+rVV10", "program": "dft", "energy_above_hull_meV_per_atom": 41, "magnetic_order": "none"}, "notes_on_the_results": {"notes": ["More than 3.5 Å below the face, neighbouring atoms move 0.6 Å against each other as the slab relaxes, so it may no longer be a piece of this crystal. So its figures are unreliable, and none is given as a value.", "The cut breaks 2.9 Bi–S (2.83 Å) and 1.9 In–S (2.48 to 2.49 Å) bonds per nm², for the two new faces together."], "on_the_method": {"known_error": "None applies, since it gives no value."}}, "run_times": {"this_property": ["The learned potential PET-OMat, first guess at the structure, which DFT may not use (28 atoms): 9 s on 4 vCPUs (Intel Xeon).", "The learned potential PET-OMat, screening and relaxations of candidate slabs, 5 runs: from 98 s (at most 128 atoms, 1 face) to 7.6 min (at most 128 atoms, 13 faces) on 16 vCPUs, summing to 20 min.", "r²SCAN+rVV10 relaxation in a fixed cell, 6 runs (cell with vacuum): from 51 s (56 atoms, 6 k-points, 6 steps) to 5.0 min (84 atoms, 3 k-points, 21 steps) on 16 vCPUs (AMD EPYC), summing to 11 min.", "r²SCAN+rVV10 single point, 11 runs: from 16 s (56 atoms, 2 k-points, cell with vacuum) to 4.7 min (84 atoms, 32 k-points, cell with vacuum) on 16 vCPUs (AMD EPYC), summing to 12 min.", "r²SCAN+rVV10 single point, 4 runs (28 atoms): from 29 s (21 k-points) to 37 s (24 k-points) on 4 vCPUs (AMD EPYC), summing to 2.2 min.", "r²SCAN+rVV10 single point with band energies, 2 runs (84 atoms, cell with vacuum): 2.0 min (6 k-points, bands at 17 k-points) and 2.3 min (4 k-points, bands at 14 k-points) on 16 vCPUs (AMD EPYC).", "r²SCAN+rVV10 single point with band energies, 2 runs (28 atoms, bands at 1 k-point): 18 s (8 k-points) and 22 s (18 k-points) on 4 vCPUs (AMD EPYC).", "HSE06 single point with band energies (28 atoms, 18 k-points, bands at 2 k-points): 35 s on 32 vCPUs (AMD EPYC).", "HSE06 single point, 2 runs (56 atoms, 2 k-points, cell with vacuum): 19 to 20 min each on 16 vCPUs (AMD EPYC).", "Together these used 24 vCPU-hours.", "These runs were for 5 cuts of its faces together."]}}